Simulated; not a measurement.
{"formula": "Sc2InAlC", "space_group": "P4/mmm", "property": "Bader charges", "method": {"name": "r²SCAN, with Bader's analysis of the density", "program": "our DFT code", "known_error": "In our tests on over 100 crystals, our DFT code's and VASP's mean charges of an element differed by 0.01 e in the median, and by about 0.3 e at most, in perchlorates, where our DFT code's match a calculation with all the electrons."}, "notes": ["A Bader charge is not an oxidation state: in a salt it's usually smaller, and in an alloy it also counts how the atoms share the space.", "Our own script averages the atoms' charges, and gives any maximum of the density on a bond between two like atoms of a non-metal or metalloid to those atoms.", "Electrons between the atoms, as in an electride, count as an atom's unless the density has a maximum there."], "structure": {"cell": {"a": 4.606, "c": 4.008}, "sites": [["Sc", "2e", 0, 0.5, 0.5], ["In", "1a", 0, 0, 0], ["Al", "1c", 0.5, 0.5, 0], ["C", "1d", 0.5, 0.5, 0.5]], "relaxed_in": "r²SCAN", "starting_structure": "a calculated one from the Alexandria database"}, "values": {"mean_charges_e": {"Sc": 1.54, "In": -1.74, "Al": 1.5, "C": -2.83}, "mean_basin_volumes_Å3": {"Sc": 11.3, "In": 33.0, "Al": 10.5, "C": 19.0}}, "ground_state": {"method": "r²SCAN", "program": "our DFT code", "energy_above_hull_meV_per_atom": 55, "magnetic_order": "none"}, "run_times": {"this_property": ["Our DFT code, r²SCAN single point with Bader charges (5 atoms, 1,008 k-points): 15 s on 4 vCPUs (AMD EPYC)."]}}